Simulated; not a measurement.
{"formula": "C4H16Br6N2Sn", "space_group": "Pnnm", "property": "orbital make-up of the electronic states", "method": {"name": "r²SCAN+rVV10, with Löwdin's projections of the states", "program": "our DFT code", "known_error": "In our tests on 61 crystals, our DFT code and VASP agreed within 0.05 eV on a centre and 1 point on a share nine times in ten, but another choice of orbitals often changes a share by 10 to 60% of itself, and typically moves a centre by 0.1 eV, or by 0.3 for an early metal's d and 0.7 for a metal's p."}, "notes": ["Our DFT code projects the states on free atoms' orbitals, made orthogonal by Löwdin's method, and our own script averages over energy, so counts and shares are approximate.", "A shell's centre is the mean energy of the middle 80% of its filled states, over all its element's atoms, and its marks are the means around their 10% and 90% points. Its count includes its share of the bonds, so a formally empty shell has one too.", "Energies are from the valence-band top, and states are counted down to −12 eV, or −17 for Sn 5s. A shell may have gaps between its marks, so its centre is a mean and needn't be a level. Weight in a distant band can pull a mark far out, and the centre too.", "The shares of the highest filled and the lowest empty state are means over any states that are degenerate with them. Those within 0.3 eV can differ, since a flatter band nearby can outweigh that state.", "The rest of the states lies in shells that aren't named, such as most elements' outer s, or in no orbital, as between the atoms.", "These states are calculated without spin–orbit coupling, which would split Br 4p and Sn 5p.", "The remaining notes are on the crystal's structure and ground state.", "In a crystal of molecules, the gap in r²SCAN+rVV10 was typically 35 to 45% narrower than by G₀W₀ in our tests."], "caution": "Some of these results are doubtful; see the notes after them.", "structure": {"cell": {"a": 7.461, "b": 14.633, "c": 7.469}, "sites": [["N", "4g", 0.3188, 0.3668, 0], ["H", "4g", 0.0628, 0.4266, 0], ["H", "4g", 0.445, 0.7105, 0], ["H", "8h", 0.0806, 0.3213, 0.1195], ["H", "8h", 0.1417, 0.9044, 0.3907], ["H", "8h", 0.1286, 0.7397, 0.3809], ["Sn", "2a", 0, 0, 0], ["C", "4g", 0.1207, 0.3585, 0], ["C", "4g", 0.4117, 0.2772, 0], ["Br", "4g", 0.1856, 0.848, 0], ["Br", "8h", 0.21, 0.0664, 0.2495]], "relaxed_in": "r²SCAN+rVV10", "starting_structure": "a calculated one from the Materials Project"}, "values": {"filled_shells": {"N 2p": {"electrons_per_atom": 3.5, "centre_eV": -7.55, "lower_mark_eV": -10.7, "upper_mark_eV": -4.1}, "H 1s": {"electrons_per_atom": 0.6, "centre_eV": -5.66, "lower_mark_eV": -11.0, "upper_mark_eV": -3.9}, "Sn 5s": {"electrons_per_atom": 1.2, "centre_eV": -7.47, "lower_mark_eV": -14.3, "upper_mark_eV": -6.3}, "Sn 5p": {"electrons_per_atom": 1.3, "centre_eV": -3.03, "lower_mark_eV": -3.4, "upper_mark_eV": -2.9}, "C 2p": {"electrons_per_atom": 3.1, "centre_eV": -4.95, "lower_mark_eV": -7.8, "upper_mark_eV": -3.8}, "Br 4p": {"electrons_per_atom": 5.4, "centre_eV": -1.17, "lower_mark_eV": -3.1, "upper_mark_eV": -0.3}}, "shares_within_0.3_eV_of_the_valence_band_top_percent": {"Br 4p": 99}, "shares_within_0.3_eV_of_the_conduction_band_bottom_percent": {"Br 4p": 54, "Sn 5s": 38, "H 1s": 1, "C 2p": 1, "the rest": 6}, "shares_of_the_highest_filled_state_percent": {"Br 4p": 99}, "shares_of_the_lowest_empty_state_percent": {"Br 4p": 51, "Sn 5s": 38, "H 1s": 2, "C 2p": 1, "the rest": 8}}, "ground_state": {"method": "r²SCAN+rVV10", "program": "our DFT code", "energy_above_hull_meV_per_atom": 61, "magnetic_order": "none"}, "notes_on_the_results": {"notes": ["What a shell has below the lowest energy that is counted, as in the 2s bands of N, O and F, is left out, so its count can be short. That limit may run through a band here, so the marks and centres of N 2p and H 1s may depend on it."]}, "run_times": {"this_property": ["Our DFT code, r²SCAN+rVV10 single point with density of states (58 atoms, 48 k-points, 256-point k-mesh for the density of states): 90 s on 16 vCPUs (AMD EPYC)."]}}